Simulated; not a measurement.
{"film": "amorphous Ga₂O₃", "defect": "an oxygen vacancy", "method": "Plane-wave PAW DFT in VASP 6.6.1, with the potentials In_d, Ga_d_GW, Zn, O and H, at 450 eV, in a periodic amorphous cell of about 72 metal atoms, made self-consistent at the one k-point (¼, ¼, ¼). Each run begins with a rough one in PBEsol, which in a charged cell gives a BRMIX warning, as it starts from neutral atoms. Every run is a single point at a structure that r²SCAN relaxed in our DFT code, in a cell that a learned potential had quenched. A defect's structure is a minimum from a search about one site. It needn't be the lowest there, nor its charge the stable one. The cell has one defect for about 100 O, and a uniform background cancels any charge. Its O are matched to the perfect film's by the least movement, which also names any vacant site, and a distance from the defect is from the nearest of that site and its H. r²SCAN and LAK are meta-GGAs, and HSE06 is a screened hybrid. A shift is a core electron's binding energy, as XPS sees it, less its element's mean in the perfect cell. An initial-state shift has no hole, and is that of the depth of r²SCAN's 1s level, for the metals too. A shift with the hole comes from the cost in total energy of taking an electron from one atom's O 1s, In 3d, Ga 2p or Zn 2p shell and out of the cell, while the valence electrons relax, without spin, and the atoms and the other core electrons are held. That cost less the 1s level's depth is set against its mean over eight O, or two atoms of that metal, drawn at random from the perfect cell, and the difference is added to the initial-state shift. A defect's cell is aligned with the perfect one on the levels of the half of the atoms that lie furthest from the defect. The atoms described are any hydroxyl's O, the nearest metal to any H on metal and, where electrons are trapped, the nearby metal or pair of metals whose spheres gain most s electrons in r²SCAN. Beside an H, those must also match the metals that hold the electrons in our DFT code. If that leaves no O or no metal, the most changed one is added, which is that within 4 Å whose 1s level the defect moves most, up or down. In, Ga and Zn count as bonded to O within 2.65, 2.35 and 2.5 Å, and to H within 2.45, 2.2 and 2.25, and H to O within 1.3.", "film's_making": "The film is modelled by 8 cubic, periodic and stoichiometric cells of 180 atoms, with no surface and no hydrogen of their own. A learned potential cooled each from a melt, at 10 K/ps from 1,900 to 700 K, at no pressure. r²SCAN relaxed the cells to zero pressure, though a cube keeps a shear stress of about 1 GPa, and aged them: it put a vacancy (neutral, and +2) or a proton at each O, or a hydride beside each metal atom, relaxed, undid that and relaxed again, and kept any form that was over 0.04 eV lower with no O–O or metal–metal bond. A wider search can still find lower ones. A sputtered or ALD film isn't made so, and its structure may differ.", "known_errors": "An initial-state shift can have the wrong sign beside a defect: in our first 450 or so defects, r²SCAN's hole added 0.4 to 1.0 eV at a hydroxyl, and took 0.3 to 1.0 eV from a metal with trapped electrons, 0.2 ± 0.1 from a hydride's metal and 0.1 ± 0.2 from an O beside a vacancy. Beside a charged defect that was alone, with no free carriers, the shifts would be roughly 0.2 eV higher for each positive charge and lower for each negative one, which can be 100% of them, and that isn't added. The few drawn atoms leave the zero of the shifts with a hole unsure by about 0.04 eV, or 8% of a shift of 0.5 eV. In five defects' cells, a cutoff of 600 eV or four k-points moved r²SCAN's shifts by at most 0.01 eV, or 2% of their mean size. Between gases, such shifts were within about 5% of those of PySCF with all electrons, though each metal had only two or three gases. No larger cell was tried, and no second code has repeated a film.", "lab_check": "Against hydroxyls' measured O 1s shifts in eight crystalline hydroxides and oxyhydroxides, r²SCAN's were 14% (0.16 eV) off on average, mostly too small, which passes our bar of 25%. LAK's and HSE06's were 12% off. In amorphous InGaZnO₄, ZnGa₂O₄ and ZnAl₂O₄, seven separations of O 1s from a metal's line, less the same in that metal's own oxide, were 92% (0.23 eV) off in r²SCAN, which misses that bar, though the sources themselves scatter by 0.1 to 0.3 eV. The shifts of metal–metal bonds in GaSe and InSe had the right sign and were 33% too small, but are too few for a test. No shift at a vacancy or a hydride was checked.", "series": "XPS shifts: oxygen vacancies in amorphous Ga₂O₃", "cell": {"name": "cell 1, site 107", "atoms_with_no_defect": "Ga72 O108", "side_Å": 12.95, "film's_density_g/cm³": 5.26}, "charge": "0", "metals_about_the_vacant_site_in_the_perfect_film": "Ga2", "atoms_within_4_Å_of_the_defect_or_described_below,_by_their_numbers_in_this_cell,_xyz_in_Å": "the vacant site: 0.00 0.00 0.00; Ga 44: -0.23 -1.09 -0.59; Ga 9: -1.04 0.99 0.79; O 155: 1.51 0.26 2.09; O 174: 0.92 -1.97 -1.78; O 142: -0.78 -2.75 0.29; O 100: -1.70 -1.58 -1.89; Ga 41: 2.87 -0.38 0.94; O 84: -2.47 1.89 -0.18; O 103: 3.02 -0.37 -0.86; O 99: -1.65 0.92 2.59; O 78: -0.60 2.94 1.27; O 157: 0.21 0.02 -3.29; O 76: -0.55 -1.72 2.91; Ga 59: 1.21 -1.30 3.04; O 96: 2.05 2.49 -1.44; O 83: 2.25 -2.17 1.73; Ga 15: -1.90 -2.49 1.92; Ga 38: -2.37 -2.88 -0.75; Ga 22: -0.29 -1.80 -3.34; O 106: 3.27 1.70 1.00; O 141: -3.29 -1.99 0.59; Ga 68: 2.75 -1.74 -2.14; Ga 2: 2.02 2.03 2.66; Ga 43: 3.19 1.10 -2.03", "about_this_form": ["The film doesn't go back once this defect is undone, so its changes include a lasting rearrangement."], "atoms": [{"line": "O 1s of atom 83", "is": "the most changed O within 4 Å", "neighbours_(and_how_many_O_each_metal_has)": "Ga at 1.85 Å (4 O), Ga at 1.89 Å (4 O), Ga at 2.05 Å (5 O)", "from_the_defect_Å": 3.57, "in_the_perfect_film": "Ga at 1.93 Å (4 O), Ga at 1.94 Å (4 O), Ga at 2.07 Å (5 O), Ga at 2.30 Å (5 O)", "moved_from_there_Å": 0.49, "initial-state_shift_in_r²SCAN_eV": -0.15, "of_which_the_change_from_the_perfect_film_eV": -0.84, "shift_with_the_hole_eV": {"r²SCAN": -0.24, "LAK": -0.23, "HSE06": -0.25}}, {"line": "Ga 2p of atom 44", "is": "a metal with a share of the trapped electrons", "neighbours": "O at 1.87, 1.96 and 2.02 Å; nearest metal Ga at 2.63 Å", "from_the_defect_Å": 1.26, "in_the_perfect_film": "O at 1.80, 1.84, 1.86 and 1.94 Å; nearest metal Ga at 2.98 Å", "moved_from_there_Å": 1.19, "s_electrons_gained_in_r²SCAN": 0.1, "initial-state_shift_in_r²SCAN_eV": 0.53, "of_which_the_change_from_the_perfect_film_eV": 0.54, "shift_with_the_hole_eV": {"r²SCAN": 0.07, "LAK": 0.09, "HSE06": 0.05}}, {"line": "Ga 2p of atom 9", "is": "a metal with a share of the trapped electrons", "neighbours": "O at 1.90, 1.95 and 2.06 Å; nearest metal Ga at 2.63 Å", "from_the_defect_Å": 1.64, "in_the_perfect_film": "O at 1.77, 1.87, 1.90 and 2.00 Å; nearest metal Ga at 2.91 Å", "moved_from_there_Å": 0.17, "s_electrons_gained_in_r²SCAN": 0.09, "initial-state_shift_in_r²SCAN_eV": 0.69, "of_which_the_change_from_the_perfect_film_eV": 0.5, "shift_with_the_hole_eV": {"r²SCAN": 0.24, "LAK": 0.29, "HSE06": 0.23}}], "other_atoms_within_4_Å": {"columns": "the atom (and its neighbours), its distance from the defect in Å, its initial-state shift in r²SCAN, and the change in that from the perfect film, in eV", "rows": ["O 155 (Ga3) 2.59 -0.04 -0.07", "O 174 (Ga3) 2.81 -0.47 -0.26", "O 142 (Ga4) 2.87 0.14 -0.24", "O 100 (Ga4, was Ga3) 2.99 0.31 0.21", "Ga 41 (5 O) 3.05 -0.06 -0.14", "O 84 (Ga3) 3.12 0.32 0.02", "O 103 (Ga3) 3.16 -0.07 -0.12", "O 99 (Ga3) 3.20 -0.23 -0.10", "O 78 (Ga4) 3.26 0.17 -0.03", "O 157 (Ga3) 3.30 -0.76 -0.18", "O 76 (Ga3) 3.43 -0.42 -0.09", "Ga 59 (4 O, was 5 O) 3.52 -0.26 -0.26", "O 96 (Ga3) 3.53 0.43 -0.06", "Ga 15 (5 O) 3.67 -0.22 0.02", "Ga 38 (4 O) 3.80 0.28 0.17", "Ga 22 (5 O, was 4 O) 3.81 -0.32 0.04", "O 106 (Ga4) 3.82 -0.63 -0.20", "O 141 (Ga3) 3.89 0.11 0.05", "Ga 68 (5 O) 3.90 -0.45 -0.14", "Ga 2 (5 O) 3.91 -0.65 -0.19", "Ga 43 (4 O) 3.93 -0.09 -0.14"]}, "initial-state_shifts_in_r²SCAN_of_the_cell's_107_O": {"mean_change_from_the_perfect_film_of_the_14_within_4_Å_eV": -0.14, "greatest_eV": {"here": 0.91, "at_the_same_sites_in_the_perfect_film": 0.75}, "number_over_+0.8_eV": {"here": 1, "at_the_same_sites_in_the_perfect_film": 0}}, "mean_seconds_for_one_hole_on_16_vCPUs,_with_the_last_two_starting_from_r²SCAN's_orbitals": {"the start in PBEsol": 271, "r²SCAN": 359, "LAK": 369, "HSE06": 2636}, "run_times": ["r²SCAN ground state, with core levels and field gradients, in VASP, 2 runs (179 to 180 atoms): 457 to 492 s each on 16 vCPUs (AMD EPYC).", "single points with a core hole in r²SCAN, then LAK, then HSE06, in VASP, 3 runs (179 atoms): 3,358 to 3,838 s each on 16 vCPUs (AMD EPYC, Intel Xeon).", "LAK ground state, with core levels and field gradients, in VASP (179 atoms): 942 s on 16 vCPUs (AMD EPYC).", "HSE06 ground state, with core levels and field gradients, in VASP (179 atoms): 2,706 s on 16 vCPUs (Intel Xeon)."]}